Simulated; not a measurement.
{"material": "amorphous SiO₂/largely crystalline HfO₂ with an oxide layer of 50% Bi and 50% Ge", "family": "dipole layers between amorphous silica and largely crystalline hafnia", "design": {"dopant": "Ge", "codopant": "Bi", "share": 50}, "added_cations_1e14_per_cm2": {"Bi": 3.63, "Ge": 3.63}, "method": "Learned potentials made this structure. NEP89 quenched the two films, and PET-MAD relaxed them, and then, with every mass set to 25 u, melted the middle of the stack at 5000 K, held it at 3200 K for 4.5 ps, cooled it to 1400 K in 9 ps and then to 100 K, and relaxed it. r²SCAN at 500 eV (PAW, Γ point, dipole correction) then relaxed it for up to 12 steps, towards 0.12 eV/Å. Atoms tagged 0 stayed where the potentials put them, and those tagged 2 moved as one body. The undoped stacks' and crystalline oxides' values were calculated beforehand in the DFT code, with the same PAW files. A threshold shift is the vacuum step of a blank, which is the same stack with a layer of HfO₂, less this stack's.", "check_against_measurements": "This method missed its check: for six elements, differences between mean shifts were 0.32 V off, where 0.25 was allowed and predicting no change gives 0.44. That supports a large change's direction, and not its size. The other quantities are unchecked. No measured shift was compared for Bi. No measured shift was compared for Ge.", "limits": "There is no silicon channel, gate metal or fixed charge, and the layer was put at the interface by hand. The potentials have no explicit long-range electrostatics. PET-MAD's energies favour large dipoles more than r²SCAN's do, so it probably exaggerates differences between layers. The slab's free faces can set its gap. The melt's height is fixed by an assumed volume for each oxide, which the added thickness mostly repeats.", "note": "This is one small glass. Its step scatters from glass to glass by 0.6 to 1.2 V, depending on the layer, so only the mean of many is a prediction. A state's shares are as the DFT code divides it among the atoms, and another division would give other shares.", "zero_of_the_shifts": "The blank only adds HfO₂ to HfO₂, which should shift nothing, yet its vacuum step lies 0.26 ± 0.05 V from that of the stack with no layer, for an unknown cause. So the zero of these shifts is unsure by about that much, and those from the blank were mostly more negative than the measured ones.", "threshold_shift_of_all_cells_V": {"mean": -0.493, "standard_error": 0.067, "cells": 128, "mean_from_the_stack_with_no_layer": -0.228}, "r2SCAN": {"vacuum_step_hafnia_less_silica_eV": -0.296, "slab_gap_eV": 3.353, "highest_filled_state_shares": {"O": 0.92, "Si": 0.0, "Hf": 0.04, "Ge": 0.0, "Bi": 0.03}, "lowest_empty_state_shares": {"O": 0.45, "Si": 0.01, "Hf": 0.04, "Ge": 0.07, "Bi": 0.44}, "threshold_shift_V": -1.289, "largest_force_left_eV_per_angstrom": 0.096, "dopants": {"Bi": {"effective_coordination_number": 3.53, "oxygen_bond_angstrom": 2.185, "share_of_its_oxygens_on_Si": 0.14, "share_of_its_oxygens_on_Hf": 0.71}, "Ge": {"effective_coordination_number": 4.08, "oxygen_bond_angstrom": 1.777, "share_of_its_oxygens_on_Si": 0.2, "share_of_its_oxygens_on_Hf": 0.6}}, "Si_O_Si_bridges": 45, "oxygens_on_one_Si": 6, "O_O_bonds": 0}, "structure_from_the_learned_potentials": {"cell_angstrom": [10.5, 10.5, 30.0], "elements": "O O Si O O O O Si O O O Si O O O Si O Si Si O O O O O O O Si O Si Si O O O Si O O Si O Si O Si O O O O Si O O Si O Si O O O O Si O O Si O O Si Si O O Si Si O Si Si O O O Hf O Hf O Hf Hf Hf Hf Hf O O O O O Hf O O O O O O O Hf O Hf O Hf O Hf O O Hf O Hf O Hf O O O Hf O O O O Hf O O O O O Hf O Hf Hf O O O Hf O Hf O O O O Hf O Hf O O O O O O O Ge O Ge O Bi Bi Ge O Bi Bi O Ge O O O O O O O", "tags": "0111011001111001111101001101100101010000011001100000110001111011000011011112221212222212111212112221222111221211112221221212112112111111222221211111111111111111111111", "positions_angstrom": [[8.967, 6.445, 8.528], [9.61, 0.214, 13.481], [1.363, 2.976, 12.122], [4.875, 6.697, 10.187], [9.405, 0.626, 8.414], [7.716, 9.342, 12.369], [9.231, 4.944, 10.661], [9.169, 3.607, 6.659], [5.308, 5.463, 5.7], [5.421, 3.231, 13.447], [7.559, 7.479, 10.56], [6.683, 8.427, 11.537], [3.107, 7.753, 11.898], [7.286, 8.563, 8.292], [1.901, 3.538, 7.941], [0.09, 0.183, 12.184], [7.334, 0.469, 9.767], [2.048, 4.334, 9.323], [8.882, 0.012, 9.75], [2.757, 9.625, 10.085], [4.008, 9.13, 7.781], [3.632, 4.672, 9.458], [6.119, 5.39, 8.133], [0.86, 5.498, 9.202], [3.374, 10.316, 12.639], [7.696, 9.69, 14.998], [3.455, 10.267, 8.776], [7.127, 1.202, 13.515], [2.594, 9.292, 11.671], [6.698, 5.622, 6.581], [3.082, 10.198, 5.619], [9.622, 0.66, 10.994], [2.336, 0.606, 7.953], [8.018, 10.353, 13.584], [7.866, 4.524, 6.234], [1.14, 1.386, 12.285], [9.377, 0.523, 6.787], [7.292, 7.122, 6.226], [1.704, 3.716, 6.338], [3.676, 7.601, 5.485], [1.979, 0.696, 6.358], [0.973, 9.348, 12.0], [5.73, 7.534, 12.48], [3.804, 6.419, 7.665], [4.608, 0.813, 9.299], [4.797, 4.71, 13.899], [7.774, 3.298, 12.075], [8.884, 2.026, 6.335], [8.414, 7.812, 9.202], [9.402, 3.874, 8.244], [4.685, 5.792, 8.856], [0.396, 0.261, 6.21], [1.657, 3.43, 10.609], [2.566, 3.159, 13.168], [2.661, 4.949, 5.776], [9.754, 5.168, 9.149], [0.123, 4.007, 5.977], [0.636, 3.546, 16.81], [6.543, 2.398, 12.602], [4.259, 5.436, 12.539], [8.681, 5.44, 13.267], [7.172, 8.71, 6.658], [9.022, 4.343, 12.131], [5.725, 1.688, 11.408], [8.358, 9.813, 6.289], [4.127, 9.036, 6.164], [3.829, 6.07, 6.082], [2.122, 2.226, 5.782], [4.435, 6.838, 11.765], [5.821, 0.491, 10.321], [5.762, 9.239, 5.992], [9.422, 8.964, 9.671], [5.481, 9.087, 18.941], [0.354, 3.136, 18.906], [9.354, 1.739, 18.581], [3.834, 9.405, 22.98], [0.332, 5.524, 24.46], [2.081, 1.569, 24.083], [3.649, 8.073, 18.981], [7.329, 4.161, 22.99], [5.661, 5.462, 20.311], [2.082, 6.821, 24.088], [9.072, 5.572, 22.508], [7.334, 7.969, 24.515], [9.07, 0.321, 22.497], [0.332, 7.967, 24.51], [3.739, 9.726, 20.774], [0.331, 4.158, 22.985], [7.256, 1.603, 20.144], [2.137, 9.549, 18.673], [1.57, 1.426, 18.386], [5.584, 8.291, 22.699], [5.479, 3.938, 18.91], [2.08, 5.57, 22.504], [6.315, 6.596, 18.447], [0.236, 8.461, 19.258], [7.329, 2.716, 24.512], [7.331, 9.407, 22.98], [9.078, 3.045, 22.696], [8.899, 5.466, 20.434], [9.081, 8.291, 22.696], [0.33, 9.406, 22.981], [7.326, 0.274, 24.454], [0.349, 4.604, 20.782], [7.436, 8.239, 19.33], [0.443, 9.699, 20.84], [9.077, 1.57, 24.082], [5.58, 3.044, 22.698], [2.066, 0.561, 20.274], [5.583, 5.573, 22.506], [3.755, 1.753, 20.049], [2.0, 4.464, 18.758], [1.348, 0.037, 16.893], [9.081, 4.247, 18.851], [3.833, 0.271, 24.453], [2.083, 3.042, 22.693], [0.332, 2.714, 24.505], [9.084, 0.705, 20.36], [5.579, 0.322, 22.494], [3.832, 7.966, 24.51], [7.307, 4.298, 20.888], [2.082, 8.292, 22.696], [7.247, 6.81, 20.732], [5.583, 6.82, 24.093], [7.798, 8.566, 17.232], [2.612, 4.933, 16.782], [5.579, 1.567, 24.083], [0.399, 1.808, 20.595], [3.903, 4.373, 20.928], [0.323, 0.274, 24.453], [5.518, 0.279, 20.186], [9.958, 8.248, 14.905], [2.306, 5.479, 20.446], [9.326, 7.09, 19.344], [8.053, 6.253, 16.039], [3.735, 4.764, 15.084], [7.328, 5.524, 24.47], [9.08, 6.822, 24.092], [3.828, 2.714, 24.512], [3.832, 4.158, 22.987], [2.078, 0.319, 22.5], [8.252, 3.48, 15.36], [3.831, 5.524, 24.462], [4.084, 6.801, 20.396], [10.438, 3.65, 12.604], [5.631, 9.465, 10.837], [0.129, 8.628, 17.235], [4.344, 2.603, 18.558], [1.814, 1.198, 15.345], [0.943, 7.787, 15.742], [1.235, 6.119, 15.836], [6.249, 7.236, 16.437], [7.46, 2.776, 18.285], [9.028, 9.222, 16.108], [7.2, 9.651, 20.851], [3.461, 1.398, 14.063], [10.264, 2.511, 15.248], [1.722, 7.227, 19.69], [7.869, 5.077, 14.797], [9.892, 0.331, 16.315], [2.203, 8.999, 15.78], [6.144, 5.436, 14.491], [9.035, 9.647, 19.142], [5.45, 1.243, 18.286], [3.574, 3.103, 17.115], [3.491, 6.632, 17.568]]}, "structure_after_r2SCAN": {"cell_angstrom": [10.5, 10.5, 30.0], "elements": "O O Si O O O O Si O O O Si O O O Si O Si Si O O O O O O O Si O Si Si O O O Si O O Si O Si O Si O O O O Si O O Si O Si O O O O Si O O Si O O Si Si O O Si Si O Si Si O O O Hf O Hf O Hf Hf Hf Hf Hf O O O O O Hf O O O O O O O Hf O Hf O Hf O Hf O O Hf O Hf O Hf O O O Hf O O O O Hf O O O O O Hf O Hf Hf O O O Hf O Hf O O O O Hf O Hf O O O O O O O Ge O Ge O Bi Bi Ge O Bi Bi O Ge O O O O O O O", "tags": "0111011001111001111101001101100101010000011001100000110001111011000011011112221212222212111212112221222111221211112221221212112112111111222221211111111111111111111111", "positions_angstrom": [[8.967, 6.445, 8.528], [9.75, 0.208, 13.493], [1.454, 2.907, 12.086], [4.925, 6.653, 10.204], [9.405, 0.626, 8.414], [7.796, 9.262, 12.517], [9.264, 4.921, 10.663], [9.169, 3.607, 6.659], [5.308, 5.463, 5.7], [5.591, 3.205, 13.479], [7.588, 7.521, 10.581], [6.743, 8.443, 11.612], [3.154, 7.67, 11.883], [7.286, 8.563, 8.292], [1.901, 3.538, 7.941], [0.163, 0.131, 12.152], [7.342, 0.457, 9.748], [2.051, 4.338, 9.319], [8.889, -0.007, 9.742], [2.802, 9.585, 10.082], [4.008, 9.13, 7.781], [3.633, 4.678, 9.442], [6.119, 5.39, 8.133], [0.86, 5.498, 9.202], [3.413, 10.208, 12.65], [7.984, 9.742, 15.148], [3.455, 10.267, 8.776], [7.216, 1.129, 13.533], [2.635, 9.209, 11.662], [6.698, 5.622, 6.581], [3.082, 10.198, 5.619], [9.616, 0.588, 11.016], [2.336, 0.606, 7.953], [8.17, 10.328, 13.674], [7.866, 4.524, 6.234], [1.24, 1.31, 12.145], [9.377, 0.523, 6.787], [7.292, 7.122, 6.226], [1.704, 3.716, 6.338], [3.676, 7.601, 5.485], [1.979, 0.696, 6.358], [1.011, 9.272, 11.965], [5.776, 7.527, 12.505], [3.804, 6.419, 7.665], [4.608, 0.813, 9.299], [5.0, 4.683, 13.96], [7.909, 3.212, 12.073], [8.884, 2.026, 6.335], [8.414, 7.812, 9.202], [9.402, 3.874, 8.244], [4.685, 5.792, 8.856], [0.396, 0.261, 6.21], [1.72, 3.4, 10.582], [2.652, 3.063, 13.143], [2.661, 4.949, 5.776], [9.754, 5.168, 9.149], [0.123, 4.007, 5.977], [0.93, 3.465, 16.932], [6.674, 2.346, 12.621], [4.414, 5.4, 12.606], [8.807, 5.384, 13.265], [7.172, 8.71, 6.658], [9.132, 4.287, 12.133], [5.79, 1.688, 11.431], [8.358, 9.813, 6.289], [4.127, 9.036, 6.164], [3.829, 6.07, 6.082], [2.122, 2.226, 5.782], [4.512, 6.789, 11.793], [5.837, 0.497, 10.334], [5.762, 9.239, 5.992], [9.449, 8.953, 9.623], [5.88, 9.032, 19.08], [0.719, 3.09, 19.041], [9.746, 1.669, 18.719], [4.221, 9.374, 23.112], [0.719, 5.493, 24.592], [2.468, 1.538, 24.215], [4.033, 8.044, 19.134], [7.716, 4.13, 23.122], [6.054, 5.418, 20.447], [2.469, 6.79, 24.22], [9.459, 5.54, 22.64], [7.721, 7.938, 24.647], [9.456, 0.29, 22.629], [0.718, 7.936, 24.643], [4.117, 9.675, 20.894], [0.718, 4.127, 23.117], [7.646, 1.558, 20.26], [2.531, 9.508, 18.76], [1.952, 1.383, 18.518], [5.971, 8.26, 22.831], [5.923, 3.863, 19.077], [2.468, 5.539, 22.637], [6.731, 6.534, 18.583], [0.637, 8.429, 19.359], [7.716, 2.685, 24.644], [7.718, 9.376, 23.112], [9.465, 3.014, 22.828], [9.291, 5.416, 20.567], [9.468, 8.26, 22.828], [0.717, 9.375, 23.114], [7.713, 0.243, 24.586], [0.731, 4.566, 20.92], [7.85, 8.188, 19.471], [0.834, 9.657, 20.954], [9.464, 1.54, 24.214], [5.967, 3.014, 22.831], [2.451, 0.518, 20.408], [5.97, 5.542, 22.638], [4.135, 1.713, 20.213], [2.313, 4.469, 18.872], [1.723, 0.039, 16.994], [9.431, 4.176, 18.995], [4.22, 0.24, 24.585], [2.47, 3.011, 22.825], [0.719, 2.683, 24.638], [9.478, 0.654, 20.495], [5.966, 0.291, 22.627], [4.219, 7.935, 24.642], [7.695, 4.269, 21.034], [2.469, 8.26, 22.828], [7.647, 6.777, 20.867], [5.97, 6.789, 24.225], [8.197, 8.497, 17.337], [2.966, 4.928, 16.931], [5.966, 1.536, 24.215], [0.791, 1.775, 20.735], [4.278, 4.335, 21.038], [0.71, 0.243, 24.585], [5.913, 0.224, 20.323], [10.269, 8.236, 15.01], [2.683, 5.45, 20.582], [9.748, 7.047, 19.492], [8.338, 6.124, 16.099], [3.935, 4.665, 15.139], [7.715, 5.493, 24.602], [9.467, 6.791, 24.224], [4.215, 2.683, 24.644], [4.219, 4.127, 23.119], [2.466, 0.288, 22.632], [8.532, 3.383, 15.314], [4.218, 5.493, 24.594], [4.475, 6.752, 20.519], [10.543, 3.584, 12.572], [5.695, 9.496, 10.925], [0.477, 8.657, 17.331], [4.733, 2.574, 18.734], [2.172, 1.209, 15.444], [1.264, 7.793, 15.854], [1.564, 6.132, 16.024], [6.609, 7.186, 16.591], [7.844, 2.693, 18.39], [9.362, 9.241, 16.2], [7.596, 9.61, 20.977], [3.66, 1.343, 13.977], [10.59, 2.477, 15.335], [2.124, 7.218, 19.853], [8.083, 4.987, 14.831], [10.257, 0.348, 16.381], [2.533, 8.992, 15.847], [6.354, 5.383, 14.556], [9.426, 9.598, 19.272], [5.82, 1.192, 18.443], [3.969, 3.136, 17.31], [3.897, 6.583, 17.695]]}, "run_times": ["melt and quench of 2 cells with the learned potential PET-MAD, 64 runs (166 atoms): 2,166 to 7,622 s each on 4 vCPUs (AMD EPYC, Intel Xeon).", "r²SCAN relaxation, 128 runs (166 atoms): 136 to 1,329 s each on 16 vCPUs (AMD EPYC, Intel Xeon).", "HSE06 single point, 4 runs (166 atoms): 404 to 640 s each on 16 vCPUs (AMD EPYC, Intel Xeon)."]}